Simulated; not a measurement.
{"material": "amorphous SiO₂/largely crystalline HfO₂ with an oxide layer of 75% V and 25% Ti", "family": "dipole layers between amorphous silica and largely crystalline hafnia", "design": {"dopant": "V", "codopant": "Ti", "share": 25}, "added_cations_1e14_per_cm2": {"Ti": 1.81, "V": 5.44}, "method": "Learned potentials made this structure. NEP89 quenched the two films, and PET-MAD relaxed them, and then, with every mass set to 25 u, melted the middle of the stack at 5000 K, held it at 3200 K for 4.5 ps, cooled it to 1400 K in 9 ps and then to 100 K, and relaxed it. r²SCAN at 500 eV (PAW, Γ point, dipole correction) then relaxed it for up to 12 steps, towards 0.12 eV/Å. Atoms tagged 0 stayed where the potentials put them, and those tagged 2 moved as one body. The undoped stacks' and crystalline oxides' values were calculated beforehand in the DFT code, with the same PAW files. A threshold shift is the vacuum step of a blank, which is the same stack with a layer of HfO₂, less this stack's.", "check_against_measurements": "This method missed its check: for six elements, differences between mean shifts were 0.32 V off, where 0.25 was allowed and predicting no change gives 0.44. That supports a large change's direction, and not its size. The other quantities are unchecked. Measured with Ti alone, in other stacks: about +0.25 V for 1 nm of its oxide (Maeng et al., Applied Physics Letters 96, 082905, 2010). No measured shift was compared for V.", "limits": "There is no silicon channel, gate metal or fixed charge, and the layer was put at the interface by hand. The potentials have no explicit long-range electrostatics. PET-MAD's energies favour large dipoles more than r²SCAN's do, so it probably exaggerates differences between layers. The slab's free faces can set its gap. The melt's height is fixed by an assumed volume for each oxide, which the added thickness mostly repeats.", "note": "This is one small glass. Its step scatters from glass to glass by 0.6 to 1.2 V, depending on the layer, so only the mean of many is a prediction. A state's shares are as the DFT code divides it among the atoms, and another division would give other shares.", "zero_of_the_shifts": "The blank only adds HfO₂ to HfO₂, which should shift nothing, yet its vacuum step lies 0.26 ± 0.05 V from that of the stack with no layer, for an unknown cause. So the zero of these shifts is unsure by about that much, and those from the blank were mostly more negative than the measured ones. This layer's mean shift is negative from the blank and positive from the stack with no layer, so the calculation doesn't show which way it moves a threshold.", "threshold_shift_of_all_cells_V": {"mean": -0.222, "standard_error": 0.061, "cells": 125, "mean_from_the_stack_with_no_layer": 0.061}, "r2SCAN": {"vacuum_step_hafnia_less_silica_eV": -2.192, "slab_gap_eV": 2.11, "highest_filled_state_shares": {"Si": 0.03, "O": 0.96, "Hf": 0.0, "V": 0.01, "Ti": 0.0}, "lowest_empty_state_shares": {"Si": 0.01, "O": 0.26, "Hf": 0.03, "V": 0.7, "Ti": 0.0}, "threshold_shift_V": 0.652, "largest_force_left_eV_per_angstrom": 0.351, "dopants": {"Ti": {"effective_coordination_number": 4.19, "oxygen_bond_angstrom": 1.854, "share_of_its_oxygens_on_Si": 0.11, "share_of_its_oxygens_on_Hf": 0.67}, "V": {"effective_coordination_number": 3.68, "oxygen_bond_angstrom": 1.715, "share_of_its_oxygens_on_Si": 0.18, "share_of_its_oxygens_on_Hf": 0.55}}, "Si_O_Si_bridges": 42, "oxygens_on_one_Si": 12, "O_O_bonds": 0}, "structure_from_the_learned_potentials": {"cell_angstrom": [10.5, 10.5, 30.0], "elements": "Si O Si O O O O Si Si Si O Si Si O O O O O Si O O O Si Si O O Si O O Si Si O Si O O O O O Si O O Si O O O O O Si Si O O O O Si Si O O O O O O Si Si O O O O Si O Si O O O Hf Hf O Hf Hf O Hf Hf O O O O O O O O O Hf Hf Hf O O O O O O O Hf Hf Hf Hf O O O O Hf O O O Hf O O Hf O O O O O Hf O O O O O Hf O O O O Hf O Hf Hf Hf Hf O O O O O Hf V V O V O O O O V O Ti O V O O V O O O O O O O O O O Ti", "tags": "111110010000110110011101010101100001001110000101001011000001110010111011222111211211211111222111121211121212111112122212112122121112111112111221111111111111111111111111111", "positions_angstrom": [[6.566, 5.819, 9.691], [0.858, 9.461, 11.728], [0.748, 5.444, 9.674], [5.384, 0.05, 11.823], [7.206, 0.091, 9.765], [4.228, 0.771, 5.988], [3.615, 0.023, 8.342], [3.075, 4.999, 15.984], [8.544, 1.323, 6.104], [1.654, 8.799, 6.608], [7.317, 7.693, 6.085], [6.32, 3.353, 6.14], [8.979, 6.152, 11.503], [6.728, 4.221, 9.604], [10.498, 6.438, 8.529], [0.532, 6.895, 16.282], [10.042, 5.202, 10.712], [3.289, 8.769, 6.439], [4.272, 9.977, 6.957], [9.546, 7.655, 11.344], [4.706, 9.204, 16.443], [8.825, 1.29, 14.38], [1.027, 1.058, 5.819], [5.616, 3.156, 9.146], [3.034, 5.487, 8.005], [5.642, 1.985, 10.222], [7.544, 6.204, 6.727], [2.248, 5.936, 10.29], [8.376, 9.32, 7.968], [6.499, 0.869, 10.976], [8.976, 0.818, 12.809], [3.107, 3.1, 7.114], [0.102, 6.146, 6.949], [7.594, 2.522, 5.555], [7.888, 10.376, 5.688], [10.367, 1.331, 12.1], [9.104, 5.886, 6.42], [1.35, 9.315, 8.149], [5.206, 0.114, 13.431], [9.8, 0.138, 9.854], [3.199, 6.109, 17.131], [2.081, 4.222, 7.649], [1.308, 1.248, 7.424], [0.946, 4.78, 6.642], [2.177, 1.953, 5.041], [5.931, 1.434, 13.988], [8.712, 1.345, 7.748], [10.191, 8.597, 12.484], [7.343, 9.203, 6.688], [6.665, 4.953, 6.147], [7.717, 1.364, 11.95], [1.139, 9.95, 5.561], [9.04, 9.701, 12.88], [3.63, 5.438, 9.506], [8.544, 0.18, 8.872], [5.803, 9.532, 7.08], [6.145, 2.661, 7.618], [0.892, 7.412, 6.299], [7.179, 6.339, 8.306], [9.726, 0.667, 17.909], [1.186, 3.996, 9.005], [0.48, 0.333, 10.947], [2.012, 0.276, 8.536], [4.918, 3.121, 5.303], [4.585, 4.466, 15.562], [10.025, 1.533, 5.459], [1.751, 0.787, 10.05], [0.718, 3.177, 16.282], [4.175, 3.873, 9.503], [3.613, 2.255, 5.814], [4.986, 6.284, 9.848], [0.156, 7.704, 13.726], [2.009, 9.682, 23.11], [9.015, 8.01, 24.241], [0.276, 5.574, 22.632], [1.93, 2.322, 19.951], [9.035, 2.686, 22.095], [5.778, 7.381, 20.369], [9.025, 4.584, 23.138], [2.955, 1.231, 15.423], [8.028, 1.767, 18.529], [7.266, 6.765, 24.368], [1.761, 5.005, 19.312], [7.16, 1.041, 21.805], [5.514, 1.618, 23.815], [8.45, 6.173, 15.8], [2.5, 7.557, 19.179], [8.599, 2.392, 16.585], [4.072, 4.144, 18.619], [4.084, 6.027, 20.521], [3.756, 0.283, 23.648], [7.258, 0.282, 23.659], [5.513, 8.019, 24.234], [7.282, 10.489, 19.027], [3.745, 3.624, 21.683], [2.43, 5.422, 14.526], [0.226, 1.299, 21.898], [3.768, 9.205, 24.951], [7.404, 0.275, 16.405], [9.016, 1.614, 23.831], [4.555, 2.178, 18.326], [1.152, 1.166, 18.619], [10.274, 4.4, 19.449], [3.776, 5.577, 22.631], [1.855, 9.258, 16.851], [2.015, 1.618, 23.813], [5.596, 2.045, 20.068], [2.004, 7.111, 22.434], [5.655, 10.466, 20.694], [4.001, 0.967, 21.782], [9.78, 9.553, 15.873], [6.993, 8.861, 20.925], [1.971, 2.654, 21.962], [5.526, 4.591, 23.128], [2.834, 1.107, 17.562], [0.255, 0.28, 23.658], [5.506, 7.11, 22.428], [3.766, 6.763, 24.371], [0.075, 8.806, 20.948], [0.261, 9.2, 24.959], [4.696, 1.866, 16.207], [2.022, 8.578, 20.852], [7.255, 9.203, 24.959], [4.582, 4.492, 12.796], [2.025, 4.588, 23.129], [0.266, 6.759, 24.377], [7.278, 3.625, 21.734], [7.281, 5.575, 22.63], [4.197, 8.932, 20.748], [7.356, 6.178, 20.717], [9.041, 2.776, 19.909], [5.515, 9.683, 23.099], [3.416, 9.156, 18.198], [10.298, 6.097, 20.618], [10.011, 5.987, 14.634], [9.02, 7.724, 20.39], [5.508, 2.73, 22.08], [2.012, 8.014, 24.239], [8.947, 5.625, 13.015], [0.855, 1.593, 15.861], [0.262, 3.787, 21.491], [9.019, 7.107, 22.433], [9.009, 9.678, 23.113], [6.671, 2.263, 15.611], [3.23, 5.6, 18.955], [5.542, 4.922, 14.193], [0.334, 3.172, 17.868], [0.326, 8.426, 16.888], [5.64, 6.599, 14.308], [5.145, 7.986, 18.512], [4.89, 0.033, 18.687], [8.98, 5.441, 18.367], [2.834, 4.15, 13.264], [3.702, 0.01, 14.053], [6.458, 9.222, 17.857], [10.142, 8.247, 18.381], [9.088, 0.63, 16.058], [1.755, 4.155, 12.131], [7.614, 7.81, 18.703], [7.822, 6.39, 17.411], [6.076, 9.329, 13.946], [6.444, 5.61, 17.476], [2.806, 2.609, 13.978], [2.027, 10.091, 19.508], [7.454, 6.256, 10.947], [6.911, 3.997, 14.487], [0.026, 4.149, 15.249], [6.42, 2.654, 17.673], [7.089, 8.163, 16.389], [2.327, 3.622, 16.419], [5.695, 8.242, 15.265]]}, "structure_after_r2SCAN": {"cell_angstrom": [10.5, 10.5, 30.0], "elements": "Si O Si O O O O Si Si Si O Si Si O O O O O Si O O O Si Si O O Si O O Si Si O Si O O O O O Si O O Si O O O O O Si Si O O O O Si Si O O O O O O Si Si O O O O Si O Si O O O Hf Hf O Hf Hf O Hf Hf O O O O O O O O O Hf Hf Hf O O O O O O O Hf Hf Hf Hf O O O O Hf O O O Hf O O Hf O O O O O Hf O O O O O Hf O O O O Hf O Hf Hf Hf Hf O O O O O Hf V V O V O O O O V O Ti O V O O V O O O O O O O O O O Ti", "tags": "111110010000110110011101010101100001001110000101001011000001110010111011222111211211211111222111121211121212111112122212112122121112111112111221111111111111111111111111111", "positions_angstrom": [[6.622, 5.813, 9.718], [0.853, 9.584, 11.748], [0.771, 5.488, 9.692], [5.51, 0.305, 12.11], [7.285, 0.124, 9.899], [4.228, 0.771, 5.988], [3.615, 0.023, 8.342], [2.752, 5.355, 16.343], [8.544, 1.323, 6.104], [1.654, 8.799, 6.608], [7.317, 7.693, 6.085], [6.32, 3.353, 6.14], [9.028, 6.252, 11.619], [6.751, 4.209, 9.623], [10.498, 6.438, 8.529], [0.651, 7.43, 16.391], [10.124, 5.342, 10.815], [3.289, 8.769, 6.439], [4.272, 9.977, 6.957], [9.479, 7.794, 11.446], [4.444, 9.291, 16.853], [9.164, 1.616, 14.261], [1.027, 1.058, 5.819], [5.631, 3.159, 9.143], [3.034, 5.487, 8.005], [5.637, 1.97, 10.204], [7.544, 6.204, 6.727], [2.287, 5.96, 10.278], [8.376, 9.32, 7.968], [6.554, 0.985, 11.059], [9.067, 1.073, 12.715], [3.107, 3.1, 7.114], [0.102, 6.146, 6.949], [7.594, 2.522, 5.555], [7.888, 10.376, 5.688], [10.424, 1.516, 11.931], [9.104, 5.886, 6.42], [1.35, 9.315, 8.149], [5.287, 0.528, 13.71], [9.855, 0.133, 9.787], [2.867, 6.371, 17.581], [2.081, 4.222, 7.649], [1.308, 1.248, 7.424], [0.946, 4.78, 6.642], [2.177, 1.953, 5.041], [6.096, 1.836, 14.201], [8.712, 1.345, 7.748], [10.15, 8.793, 12.518], [7.343, 9.203, 6.688], [6.665, 4.953, 6.147], [7.768, 1.641, 11.946], [1.139, 9.95, 5.561], [9.031, 9.959, 12.842], [3.663, 5.451, 9.496], [8.544, 0.18, 8.872], [5.803, 9.532, 7.08], [6.145, 2.661, 7.618], [0.892, 7.412, 6.299], [7.179, 6.339, 8.306], [9.922, 0.708, 18.164], [1.185, 4.028, 9.023], [0.507, 0.411, 10.881], [2.012, 0.276, 8.536], [4.918, 3.121, 5.303], [4.301, 5.013, 15.899], [10.025, 1.533, 5.459], [1.804, 0.832, 10.031], [0.448, 3.401, 16.606], [4.196, 3.884, 9.497], [3.613, 2.255, 5.814], [5.032, 6.272, 9.856], [0.125, 7.996, 13.812], [1.696, 9.797, 23.603], [8.702, 8.126, 24.733], [-0.037, 5.689, 23.125], [1.352, 2.533, 20.396], [8.732, 2.784, 22.544], [5.407, 7.482, 20.885], [8.712, 4.7, 23.63], [2.971, 1.778, 15.715], [8.353, 1.87, 18.652], [6.953, 6.881, 24.861], [1.676, 5.082, 19.737], [6.746, 1.118, 22.28], [5.2, 1.734, 24.307], [8.633, 6.698, 16.134], [2.278, 7.69, 19.667], [8.818, 2.637, 16.7], [4.055, 4.386, 18.931], [3.807, 6.107, 21.016], [3.443, 0.398, 24.14], [6.944, 0.398, 24.152], [5.2, 8.134, 24.727], [7.436, 10.676, 19.0], [3.423, 3.745, 22.187], [2.084, 5.81, 14.892], [-0.09, 1.378, 22.402], [3.455, 9.32, 25.443], [7.62, 0.662, 16.164], [8.703, 1.73, 24.323], [4.666, 2.451, 18.632], [1.205, 1.254, 18.885], [10.271, 4.294, 19.953], [3.463, 5.692, 23.123], [1.698, 9.702, 17.499], [1.702, 1.734, 24.305], [5.113, 2.2, 20.555], [1.691, 7.227, 22.926], [5.17, 10.662, 21.186], [3.553, 1.112, 22.284], [9.863, 9.859, 15.925], [6.537, 9.149, 20.874], [1.678, 2.727, 22.447], [5.213, 4.706, 23.62], [2.92, 1.562, 17.911], [-0.058, 0.396, 24.15], [5.193, 7.226, 22.921], [3.452, 6.879, 24.864], [-0.204, 8.877, 21.304], [-0.052, 9.316, 25.452], [4.737, 2.4, 16.436], [1.755, 8.732, 21.278], [6.942, 9.319, 25.452], [4.499, 5.108, 13.22], [1.712, 4.704, 23.622], [-0.047, 6.875, 24.87], [6.975, 3.734, 22.198], [6.968, 5.69, 23.123], [3.908, 9.012, 21.295], [7.052, 6.354, 21.238], [8.852, 2.819, 20.341], [5.201, 9.799, 23.591], [3.34, 9.177, 18.627], [10.107, 6.091, 21.081], [10.076, 6.329, 14.829], [8.87, 7.632, 20.81], [5.203, 2.875, 22.578], [1.699, 8.129, 24.732], [9.064, 5.825, 13.182], [0.793, 1.872, 16.076], [-0.04, 3.866, 22.059], [8.705, 7.223, 22.925], [8.696, 9.793, 23.606], [6.726, 2.597, 15.885], [3.088, 5.77, 19.346], [5.438, 5.408, 14.664], [0.183, 3.26, 18.228], [0.212, 8.805, 17.186], [5.702, 7.052, 14.824], [4.913, 7.862, 18.968], [4.838, 0.054, 19.145], [9.063, 5.447, 18.729], [2.751, 4.676, 13.588], [3.771, 0.614, 14.337], [6.491, 9.219, 18.648], [9.958, 8.303, 18.573], [9.268, 0.964, 15.89], [1.736, 4.664, 12.404], [7.596, 7.72, 19.154], [8.019, 6.498, 17.763], [5.997, 9.734, 14.4], [6.652, 5.705, 17.586], [2.737, 3.118, 14.256], [2.031, 10.298, 20.008], [7.522, 6.219, 10.989], [6.773, 4.428, 14.953], [-0.162, 4.506, 15.652], [6.575, 2.646, 18.028], [7.07, 8.631, 16.989], [2.093, 3.918, 16.732], [5.728, 8.68, 15.786]]}, "run_times": ["melt and quench of 2 cells with the learned potential PET-MAD, 64 runs (171 atoms): 2,806 to 5,474 s each on 4 vCPUs (AMD EPYC, Intel Xeon).", "r²SCAN relaxation, 127 runs (171 atoms): 115 to 875 s each on 16 vCPUs (AMD EPYC, Intel Xeon).", "HSE06 single point, 4 runs (171 atoms): 516 to 1,240 s each on 16 vCPUs (AMD EPYC, Intel Xeon)."]}